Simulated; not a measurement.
{"formula": "ZnS", "space_group": "P6_3mc", "property": "point defect", "of": {"defect": "S on Zn's site", "site": ["Zn", "2b", "1/3", "2/3", 0.75]}, "method": {"name": "r²SCAN supercell at one k-point, searched from several starting structures in PBEsol, corrected for its size, and set against HSE06's band edges", "program": "VASP 6.6.1, with our DFT code for the band edges and the permittivity, and pydefect 0.10.1 for the correction", "known_error": "This sort of defect wasn't checked systematically, but donors' levels deeper than 0.1 eV were 0.4 eV from measured ones on average, and anion vacancies' 0.6 eV; formation energies were 0.5 eV off for Schottky and Frenkel pairs, nearly all in halides, and a like calculation of neutral oxygen vacancies was 0.8 eV off."}, "notes": ["The remaining notes are on the crystal's structure and ground state.", "The gap in r²SCAN is typically 20 to 30% too narrow, by our tests."], "caution": "Some of these results are doubtful; see the notes after them.", "structure": {"cell": {"a": 3.81, "c": 24.913}, "sites": [["Zn", "2a", 0, 0, 0], ["Zn", "2b", "1/3", "2/3", 0.1249], ["Zn", "2b", "1/3", "2/3", 0.3751], ["Zn", "2b", "1/3", "2/3", 0.75], ["S", "2a", 0, 0, 0.0937], ["S", "2b", "1/3", "2/3", 0.2186], ["S", "2b", "1/3", "2/3", 0.4688], ["S", "2b", "1/3", "2/3", 0.8438]], "relaxed_in": "r²SCAN", "starting_structure": "a measured one from the Crystallography Open Database"}, "values": {"host_band_gap_eV": 3.39, "stable_charges": [2, 1, 0, -1, -2], "transition_levels": [{"charges": "+2/+1", "above_valence_band_eV": 0.3, "below_conduction_band_eV": 3.08}, {"charges": "+1/0", "above_valence_band_eV": 0.76, "below_conduction_band_eV": 2.63}, {"charges": "0/-1", "above_valence_band_eV": 1.99, "below_conduction_band_eV": 1.4}, {"charges": "-1/-2", "above_valence_band_eV": 2.15, "below_conduction_band_eV": 1.24}], "formation_energy_with_fermi_level_at_valence_band_top_eV": {"+2": 1.31, "+1": 1.62, "0": 2.37, "-1": 4.36, "-2": 6.51}, "formation_energy_with_fermi_level_in_mid_gap_eV": 2.37, "growth_for_these_energies": {"favours_the_defect": "most", "chemical_potentials_from_elements_at_0_K_eV": {"S": 0.0, "Zn": -1.96}, "in_equilibrium_with": ["elemental S"]}, "opposite_growth": {"chemical_potentials_from_elements_at_0_K_eV": {"S": -1.96, "Zn": 0.0}, "in_equilibrium_with": ["elemental Zn"], "adds_to_formation_energy_eV": 3.92}, "unpaired_electrons": {"+2": 0, "+1": 1, "0": 0, "-1": 1, "-2": 0}, "capture_of_a_carrier": {"charge_before": -1, "captures": "hole", "zero_phonon_line_eV": 1.99, "relaxation_energy_eV": 0.96, "mean_phonon_energy_meV": 21, "huang_rhys_factor": 45.4, "classical_barrier_to_nonradiative_capture_eV": 0.27, "emission_peak_if_radiative_eV": 1.02, "emission_width_at_300_K_eV": 0.54}}, "ground_state": {"method": "r²SCAN", "program": "our DFT code", "energy_above_hull_meV_per_atom": 0, "magnetic_order": "none"}, "notes_on_the_results": {"notes": ["Charges from +4 to −2 were calculated, in a supercell of 112 atoms whose images lie 10.1 Å apart. There, at one mean-value k-point, away from Γ, VASP relaxed 27 defect structures with PBEsol, and then, with r²SCAN, the best at each charge that the defect held. A relaxation stops, often at its first step in the second functional, once it is predicted to gain under 4 meV more in the first or 8 meV in the second, and that gain is counted. One that runs out of steps may have up to 50 meV left. The size correction (after Kumagai and Oba) uses a static permittivity of 8.5 to 8.6 by axis. Of three sites it is on the one that is lowest at a charge of +4, by 0.04 and 0.04 eV in PBEsol. Its other charges were started only there, and on another site its levels may differ. Of the four sites that Zn has, only three were calculated.", "Aligned by the mean electrostatic potential, HSE06's valence-band top lies 0.46 eV below r²SCAN's, and its conduction-band bottom 0.20 eV above r²SCAN's, whose gap is 2.72 eV with the supercell's settings. Unless it is said below, a deep level stays put while those edges move, so its depth changes by that edge's shift.", "At a charge of +2, it has 2 S at 2.09 to 2.16 Å, where Zn had 4 S at 2.34 Å (of which 2 S are now 2.68 Å away). At a charge of +1, with one unpaired electron and 67% of the atoms' spin on two S, it has 2 S at 2.14 to 2.18 Å, where Zn had 4 S at 2.34 Å (of which 2 S are now 2.69 to 2.92 Å away), and lies 0.5 Å off the site. At a charge of 0, it has 3 S at 2.30 to 2.36 Å, where Zn had 4 S at 2.34 Å (of which 1 S is now 3.18 Å away), and lies 0.8 Å off the site. At a charge of −1, with one unpaired electron and 56% of the atoms' spin on one S, it has 2 S at 2.14 to 2.51 Å, where Zn had 4 S at 2.34 Å (of which 2 S are now 2.89 to 3.25 Å away), and lies 1.1 Å off the site. At a charge of −2, it has 1 S at 2.14 Å and 1 Zn at 2.27 Å, where Zn had 4 S at 2.34 Å (of which 3 S are now 2.65 to 3.31 Å away), and lies 1.4 Å off the site, and one S atom has moved 0.8 Å away from the defect's site.", "At a charge of −1 the defect can capture a hole from the valence-band top, which frees 1.99 eV. The atoms then move, by 5.6 amu^½ Å in mass-weighted distance, and give 0.96 eV to phonons, so the emission peaks at 1.02 eV. Of that relaxation, 0.04 eV is the correction for the cell's size, mostly for the ions' polarisation beyond it. The motion and its forces are only those within the cell. By the forces that set off that motion, the phonons' mean energy is 21 meV, and so the Huang–Rhys factor is 45. That makes the band 0.34 eV wide at half its height in the cold, and 0.54 eV at 300 K. The two states' parabolas cross 0.27 eV up, which is the classical barrier to capture without light. Any error in HSE06's gap passes into these energies. Stiff modes rule the phonons' mean energy, so the Huang–Rhys factor is a lower bound. In our tests in GaN, this method's emission peaks were 0.15 to 0.9 eV too low.", "With the Fermi level less than 0.13 eV below the conduction-band bottom its energy is below zero, so it would form until it had pushed the Fermi level back.", "The level (+2/+1) lies inside r²SCAN's own valence band, and would leave the gap if it moved with that edge to HSE06's. The charge −1 is stable by only 0.08 eV, which is within this method's error, so it may not be stable at all. Only the nearest neighbours are listed, so longer bonds may be left out. HSE06 often makes so wide a gap too narrow, by a few tenths of an eV or, in the widest, by over 2 eV, so levels may lie further from one edge or both than is given, and one just inside the true gap may be missed. The edges' error also passes into the formation energies of charged states, and of those with a shallow or localised carrier.", "Another form of this crystal is 1 meV per atom lower, so this one may be unstable to a distortion that this supercell can't hold."]}, "run_times": {"this_property": ["Our DFT code, r²SCAN single point (16 atoms, 36 k-points): 8 s on 4 vCPUs (Intel Xeon 6975P-C).", "Our DFT code, HSE06 single point (16 atoms, 36 k-points): 28 s on 16 vCPUs (AMD EPYC).", "Our DFT code, r²SCAN single point with band energies (16 atoms, 128 k-points, bands at 4 k-points): 19 s on 4 vCPUs (Intel Xeon 6975P-C).", "Our DFT code, r²SCAN DFPT Γ-point phonons, permittivity and Born charges with their ground state (16 atoms, 98 k-points, further k-points of its own for the field's response): 97 s on 16 vCPUs (AMD EPYC).", "pydefect, finite-size charge corrections, 26 runs: 2 to 4 s each on 4 vCPUs, summing to 66 s.", "Its runs, timed or not, include those on the perfect crystal, and any on an element, but not those behind its hull of competing phases."]}}